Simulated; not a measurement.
{"fragment": "CH3C(CH)CHC(CH2)CH3", "formula": "C7H10", "covered_by": "O*, 18 in the cell, or 13.3 a nm²", "face": "Ru(10-15)", "about": "Part of a network of reactions for the thermal atomic layer deposition of Ru on itself. The slab was cut from the crystal at rev-vdW-DF2's lattice (a = 2.711, c = 4.276 Å), and is 7.2 Å thick, with its lowest 50% of atoms held. It has narrow (0001) terraces, between steps of both close-packed sorts. In rev-vdW-DF2's tests of this slab with Cl, CO and an adatom, a finer k-mesh than the energies' moved an energy of adsorption by up to 0.01 eV (0.6%), a wider cell (where the site was the same) by 0.01 eV (0.6%), and more held layers by 0.13 eV (7.0%), where the percentages are of those energies' mean size.", "method": "Plane-wave PAW DFT in our DFT code. rev-vdW-DF2 made the structures and vibrations, from starts that learned potentials proposed, and r²SCAN+rVV10, optB88-vdW and RPBE are single points on those structures. optB88-vdW is close kin to rev-vdW-DF2, so their agreement shows little. RPBE has no dispersion, so it binds large fragments too weakly, to the slab and to each other. A star marks what is adsorbed. Energies are electronic, with no zero-point energy unless they say so. PET-MAD ran with D3 dispersion. The slab is Ru80, with its lowest 40 atoms held, in a cell of 1.35 nm² by 25 Å, with a dipole correction. Its k-mesh is 2×2 shifted for structures and 3×3 for energies, which are extrapolated from a Gaussian smearing of 0.2 eV. Each energy had a search for lower electronic states. rev-vdW-DF2's also tested for a magnet, and the other methods have spin only where it found one. In a bond or a structure the slab's atoms are marked (s) and the layer's (l), and z is from the slab's highest atom under the layer alone. Atoms count as bonded within 1.22 times the sum of their covalent radii plus 0.1 Å, and hollows of different stacking aren't told apart. Wavenumbers are with the slab held still, so by the reduced mass the stretch of a bond to one of its atoms is too low, by up to about half where that atom is much the lighter. The layer is held still too, so the stretch of a heavy atom's bond to one of its light atoms can be several times too low. The layer's copies are spectators, and whatever the equation names is added to them. Every structure has that same count, which stay whole on the slab but are arranged anew, and its energy is taken against the layer alone, as its own search arranged it, which needn't be the lowest way. What is added can squeeze the spectators into the rest of a small cell, which can cost more than on a wide face at this coverage. Only a metal atom that is added, bare or in a complex, may bond to spectators, and not if one of its ligands is their like. Any other bond to one counts as another species, and so as another step. Whether such a layer would form, or last at a process's temperature, isn't tested here.", "the_layer_alone_in_rev-vdW-DF2": {"copies_by_their_bonds": {"O to 3 Ru": 13, "O to 2 Ru": 5}}, "known_errors": ["Against 9 binding energies of H, O and small molecules on Ru, Rh and Ir, derived from measurements, the mean absolute error was 0.33 eV (29% of the mean size) in rev-vdW-DF2, 0.49 (43%) in r²SCAN+rVV10, 0.33 (29%) in optB88-vdW and 0.29 (25%) in RPBE. In rev-vdW-DF2, all of them were too strong. RPBE's error is mostly that of NH₃ and two alkanes, which it binds too weakly or not at all. In rev-vdW-DF2, 7 differences between them of over 0.2 eV (0.61 on average) were 25% off, and 100% had the right sign. So rev-vdW-DF2 missed our pass mark (0.2 eV and 25%, with differences under 50% off and 85% right in sign). Trends between faces are barely tested. No measured case had a halogen, a precursor or a large ligand, or was on Mo or a compound.", "That check is of clean faces. Among spectators only two values were checked, water's binding among O on Ru and CO's barrier to burning among O on Rh (with 0.44 of a layer, against the measured 0.5), and the mean absolute error was 0.18 eV (20% of the mean size) in rev-vdW-DF2, 0.33 (37%) in r²SCAN+rVV10, 0.18 (21%) in optB88-vdW and 0.27 (30%) in RPBE. These are too few for a pass.", "A lower arrangement may exist. A fragment that is no step's reactant has seldom had such a start.", "Of 161 random states and tops on covered faces, a search twice as long from another seed found one lower by over 0.1 eV for 29 (18%), by 1.12 eV at most, and only a higher one for 25. It found one for 1 of the 2 that had none.", "In 14 random cases with no spin in the narrower cells, VASP's r²SCAN+rVV10 gave the saddles' heights over their two ends within 0.008 eV of this program's on average (1.0% of their mean size), and 0.04 eV at worst."], "search": "The learned potential PET-MAD relaxed 64 starts, and then 32 changes to the lowest. Some were set aside, as it bonded to a spectator (19 starts); two spectators came within bonding distance (10 starts); it broke up (5 starts). Another learned potential relaxed the lowest again. DFT relaxed 5 of the proposed structures.", "reaction": "7 CH4(g) → CH3C(CH)CHC(CH2)CH3* + 9 H2(g)", "its_energy_eV": {"covered": {"rev-vdW-DF2": 6.83, "r²SCAN+rVV10": 7.25, "optB88-vdW": 6.66, "RPBE": 10.52, "range": "3.86 eV, 49% of their mean size (0.59 eV without RPBE)", "signs": "agree"}, "clean": {"rev-vdW-DF2": 4.16, "r²SCAN+rVV10": 4.6, "optB88-vdW": 4.35, "RPBE": 6.93}}, "rise_from_the_clean_face_eV": {"rev-vdW-DF2": 2.66, "r²SCAN+rVV10": 2.65, "optB88-vdW": 2.32, "RPBE": 3.59, "range": "1.27 eV, 45% of their mean size (0.34 eV without RPBE)", "signs": "agree"}, "in_rev-vdW-DF2": {"bonded": "C to 2 Ru; C to 1 Ru (×3)", "bonded_on_the_clean_face": "C to 3 Ru; H to 1 Ru; C to 1 Ru (×2); C to 2 Ru (×2)", "bonds_to_the_slab_Å": {"C1–Ru(s)": [2.06, 2.11], "C8–Ru(s)": [2.19], "C10–Ru(s)": [2.45], "C11–Ru(s)": [2.15]}, "own_bonds_Å": {"C1–C3": 1.42, "C3–C4": 1.5, "C3–C8": 1.45, "C8–C10": 1.43, "C10–C11": 1.46, "C10–C14": 1.5}, "bader_charge_e": -0.0, "bader_charges_e": {"C1": -0.27, "C3": -0.03, "C4": 0.01, "C8": -0.12, "C10": -0.04, "C11": -0.13, "C14": 0.03}, "work_function_eV": {"the_layer_alone": 6.83, "with_it": 5.49}, "wavenumbers_cm-1": "75 116 139 187 194 200 217 267 301 308 395 410 444 481 564 570 654 724 827 846 883 895 953 974 979 989 1013 1048 1107 1167 1250 1303 1331 1353 1354 1394 1411 1423 1427 1434 1447 2923 2926 2961 2981 3001 3004 3043 3048 3050 3051", "to_the_nearest_spectators_Å": ["H15–O(l) 2.29", "H5–O(l) 2.39", "H2–O(l) 2.52"], "structure_Å": "C1 0.00 0.00 0.95; H2 0.64 0.82 1.29; C3 0.19 -1.25 1.58; C4 1.46 -1.57 2.31; H5 2.25 -0.83 2.13; H6 1.24 -1.58 3.40; H7 1.82 -2.58 2.06; C8 -0.93 -2.16 1.77; H9 -0.72 -3.14 2.22; C10 -2.25 -1.63 1.85; C11 -2.47 -0.19 1.76; H12 -1.90 0.41 2.48; H13 -3.53 0.09 1.75; C14 -3.36 -2.49 2.39; H15 -4.32 -2.26 1.90; H16 -3.16 -3.56 2.29; H17 -3.47 -2.25 3.46; Ru(s) 0.42 -0.81 -0.95; Ru(s) -1.70 0.33 -0.18; Ru(s) -1.49 -2.42 -0.34; O(l) -6.04 -2.88 0.52; O(l) 3.87 0.76 1.40; O(l) 2.08 2.06 -0.37"}, "run_times": ["a search for a fragment's layers with the learned potential PET-MAD (112 atoms): 3,385 s on 16 vCPUs (AMD EPYC).", "anneals by molecular dynamics, and relaxations with a learned potential, and not DFT (98 atoms): 121 s on one shared H100.", "relaxations with a learned potential, and not DFT, 2 runs (98 to 115 atoms): 1 to 2 s each on one shared H100.", "rev-vdW-DF2 relaxation of a slab in our DFT code, 10 runs (98 to 115 atoms): 94 to 633 s each on 16 vCPUs (AMD EPYC, Intel Xeon).", "rev-vdW-DF2 single point on a slab in our DFT code, with a search for lower electronic states, 4 runs (98 to 115 atoms): 41 to 1,660 s each on 16 vCPUs (AMD EPYC, Intel Xeon).", "a search for a fragment's poses with the learned potential PET-MAD (97 atoms): 929 s on 16 vCPUs (AMD EPYC).", "a search for a fragment's poses among spectators with the learned potential PET-MAD (115 atoms): 436 s on 16 vCPUs (AMD EPYC).", "r²SCAN+rVV10 single point on a slab in our DFT code, with a search for lower electronic states, 2 runs (98 to 115 atoms): 384 to 934 s each on 16 vCPUs (AMD EPYC, Intel Xeon).", "optB88-vdW single point on a slab in our DFT code, with a search for lower electronic states, 2 runs (98 to 115 atoms): 88 to 96 s each on 16 vCPUs (AMD EPYC).", "RPBE single point on a slab in our DFT code, with a search for lower electronic states, 2 runs (98 to 115 atoms): 127 to 128 s each on 16 vCPUs (AMD EPYC, Intel Xeon).", "rev-vdW-DF2 force constants of an adsorbate by finite differences in our DFT code, 3 runs (115 atoms): 874 to 2,737 s each on 16 vCPUs (AMD EPYC, Intel Xeon)."]}